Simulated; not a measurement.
{"material": "amorphous Sc₀.₇Nb₀.₃O₁.₈ on Si", "family": "amorphous insulators on silicon, germanium and other cubic channels", "design": {"channel": "Si", "host": "Sc", "guest": "Nb", "share": 0.3, "nitrogen": 0}, "what": "one periodic stack of amorphous Sc₀.₇Nb₀.₃O₁.₈ and Si(001), with two interfaces", "formula": "Nb12Sc28O88Si88", "method": "A stack is periodic, with two abrupt interfaces on Si(001), and has no native oxide, interlayer, hydrogen or fixed charge. The insulator has just enough extra anions to take the electrons of the faces' cut bonds. The insulator was melted and quenched between the faces by the learned potential PET-MAD, with every mass set to 25 u, under restraints that keep the channel whole, its back bonds free of anions, the anions apart and the film unpolarised. Then r²SCAN relaxed it for up to about eight steps at one k-point, with the channel's inner planes held, and lined up the two sides by the potentials at their atoms. The insulator's edges are medians over 6 cells of the glass alone, which PET-MAD quenched and r²SCAN relaxed. They are from PBE0 with 1/ε∞ of exact exchange, in one snapshot of PET-MAD's zero-point and 300 K vibrations. The channel's edges are HSE06's at r²SCAN's lattice, with the valence edge raised as spin–orbit coupling raises r²SCAN's. The code is our DFT code, but for the channel's lattice and spin–orbit shift and the glass's ε∞, which are VASP's.", "check_against_measurements": {"summary": "This method failed its check, against internal photoemission from one group on 12 channels and photoemission from seven groups on silicon. Between channels, a change in the insulator's conduction edge over the channel's valence edge was 0.68 eV off (root mean square), where 0.5 was allowed and predicting no change gives 0.70. A change of insulator was 0.69 eV off for electrons, against 0.64, and 0.87 for holes, against 0.92. Without silica, both were about twice as far off as predicting no change. Against internal photoemission, the conduction edges of insulators other than silica lay 0.5 eV too low on silicon, on average, and 0.5 eV too high on germanium. Barriers for holes were 0.7 eV too high on average, and Al₂O₃'s and HfO₂'s on silicon 0.9 to 2.3 eV too high. Nine of the alloy channels weren't compared, SiGe among them. The channel's gap, which the barrier for electrons subtracts, is unchecked, as are the density, the permittivity and the bonds.", "properties": {}}, "caveats": ["The potential feels no long-range field, and it sets where the ions near the interface end up, and so the interface's dipole. Melting eight pairs again in r²SCAN moved their mean barriers by up to 0.7 eV, and the standard errors leave that out.", "A stack has a gap if r²SCAN gives it over 0.3 eV at its one k-point. The others are averaged in, and the mean is unsound if they are the majority.", "By our own rule, a cell is partly crystallised if its cations' strongest Bragg peak is over half a perfect crystal's. Glassy ones have 0.15 to 0.4 of it, and some lie between.", "The hybrid's gaps of these glasses can miss those of real films by about 2 eV either way. Silica's is 9.9 eV against a measured 8.9 (Afanas'ev and Stesmans, 2000)."], "against_photoemission": "This very pair wasn't compared. In the check's Sc₂O₃ on Si, the insulator's conduction edge over the channel's valence edge is 0.33 eV below one group's measured value, and the barrier for holes is 0.51 eV above what follows from that group's gap of the insulator. This design may miss by another amount.", "this_stack": {"electron_barrier_ev": 0.546, "hole_barrier_ev": 3.785, "r2scan_gap_at_one_k_point_ev": 0.635}, "mean_of_all_stacks": {"electron_barrier_ev": 0.519, "hole_barrier_ev": 3.813, "percent_with_a_gap": 80.0}, "partly_crystallised": false, "strongest_bragg_peak_of_the_cations": 0.282, "mean_atom_of_the_channel_faces": {"bonds_to_insulator_anions": 2.0, "bonds_to_insulator_cations": 0.062, "bonds_along_the_face": 0.0, "share_with_under_four_bonds": 0.0}, "largest_force_left_ev_angstrom": 0.054, "quench_ps": 13.8, "structure_from_learned_potential": {"lattice_angstrom": [[10.88, 0.0, 0.0], [0.0, 10.88, 0.0], [0.0, 0.0, 31.641]], "sites_fractional": [["Si", 0.0287, 0.0222, 0.4315], ["Si", 0.2339, 0.2308, 0.4293], ["Si", 0.0225, 0.512, 0.4271], ["Si", 0.2354, 0.7141, 0.4386], ["Si", 0.5145, 0.0283, 0.4307], ["Si", 0.7481, 0.2219, 0.4322], ["Si", 0.5359, 0.4988, 0.433], ["Si", 0.7244, 0.7261, 0.4383], ["Si", 0.1296, 0.3725, 0.3851], ["Si", 0.3743, 0.1249, 0.3845], ["Si", 0.1368, 0.8696, 0.3929], ["Si", 0.3799, 0.6126, 0.3931], ["Si", 0.6436, 0.37, 0.3872], ["Si", 0.8812, 0.1158, 0.3864], ["Si", 0.6246, 0.8732, 0.393], ["Si", 0.874, 0.6299, 0.3907], ["Si", 0.9985, 0.2498, 0.3437], ["Si", 0.2494, 0.9953, 0.3445], ["Si", 0.0015, 0.7545, 0.347], ["Si", 0.2551, 0.5006, 0.3446], ["Si", 0.5036, 0.254, 0.3442], ["Si", 0.7478, 0.9943, 0.3454], ["Si", 0.4978, 0.7484, 0.3479], ["Si", 0.7561, 0.5044, 0.3444], ["Si", 0.125, 0.125, 0.3009], ["Si", 0.375, 0.375, 0.3009], ["Si", 0.125, 0.625, 0.3009], ["Si", 0.375, 0.875, 0.3009], ["Si", 0.625, 0.125, 0.3009], ["Si", 0.875, 0.375, 0.3009], ["Si", 0.625, 0.625, 0.3009], ["Si", 0.875, 0.875, 0.3009], ["Si", 0.0, 0.0, 0.2579], ["Si", 0.25, 0.25, 0.2579], ["Si", 0.0, 0.5, 0.2579], ["Si", 0.25, 0.75, 0.2579], ["Si", 0.5, 0.0, 0.2579], ["Si", 0.75, 0.25, 0.2579], ["Si", 0.5, 0.5, 0.2579], ["Si", 0.75, 0.75, 0.2579], ["Si", 0.125, 0.375, 0.2149], ["Si", 0.375, 0.125, 0.2149], ["Si", 0.125, 0.875, 0.2149], ["Si", 0.375, 0.625, 0.2149], ["Si", 0.625, 0.375, 0.2149], ["Si", 0.875, 0.125, 0.2149], ["Si", 0.625, 0.875, 0.2149], ["Si", 0.875, 0.625, 0.2149], ["Si", 0.0, 0.25, 0.1719], ["Si", 0.25, 0.0, 0.1719], ["Si", 0.0, 0.75, 0.1719], ["Si", 0.25, 0.5, 0.1719], ["Si", 0.5, 0.25, 0.1719], ["Si", 0.75, 0.0, 0.1719], ["Si", 0.5, 0.75, 0.1719], ["Si", 0.75, 0.5, 0.1719], ["Si", 0.125, 0.125, 0.1289], ["Si", 0.375, 0.375, 0.1289], ["Si", 0.125, 0.625, 0.1289], ["Si", 0.375, 0.875, 0.1289], ["Si", 0.625, 0.125, 0.1289], ["Si", 0.875, 0.375, 0.1289], ["Si", 0.625, 0.625, 0.1289], ["Si", 0.875, 0.875, 0.1289], ["Si", 0.9977, 0.0019, 0.0843], ["Si", 0.2455, 0.254, 0.0849], ["Si", 0.993, 0.5074, 0.0859], ["Si", 0.2478, 0.7479, 0.0853], ["Si", 0.4942, 0.0048, 0.0874], ["Si", 0.7527, 0.2507, 0.0866], ["Si", 0.4974, 0.5025, 0.0844], ["Si", 0.7474, 0.7521, 0.0843], ["Si", 0.1141, 0.3808, 0.0438], ["Si", 0.3715, 0.128, 0.0426], ["Si", 0.1177, 0.8694, 0.0422], ["Si", 0.3699, 0.6245, 0.0398], ["Si", 0.6282, 0.3755, 0.0442], ["Si", 0.8738, 0.1294, 0.0409], ["Si", 0.615, 0.8795, 0.0448], ["Si", 0.874, 0.6323, 0.039], ["Si", 0.9735, 0.2809, 0.9977], ["Si", 0.2571, 0.9828, 0.0028], ["Si", 0.0212, 0.7312, 0.9925], ["Si", 0.221, 0.5143, 0.9987], ["Si", 0.5274, 0.2275, 0.003], ["Si", 0.7266, 0.0164, 0.0025], ["Si", 0.4682, 0.7828, 0.0004], ["Si", 0.7625, 0.4867, 0.9994], ["Sc", 0.4953, 0.5886, 0.6062], ["O", 0.7693, 0.5078, 0.5262], ["Sc", 0.2781, 0.8884, 0.8286], ["O", 0.7683, 0.2815, 0.8909], ["O", 0.3204, 0.659, 0.5957], ["O", 0.8588, 0.8733, 0.7795], ["Sc", 0.7237, 0.3778, 0.6547], ["Sc", 0.356, 0.1305, 0.8574], ["O", 0.5068, 0.4893, 0.8231], ["O", 0.0423, 0.2486, 0.8679], ["O", 0.2518, 0.225, 0.9036], ["O", 0.5292, 0.4163, 0.4772], ["O", 0.0949, 0.256, 0.6612], ["O", 0.8802, 0.6511, 0.6564], ["O", 0.1115, 0.6992, 0.652], ["Sc", 0.9331, 0.2114, 0.6961], ["O", 0.7903, 0.5949, 0.7886], ["O", 0.6212, 0.432, 0.5977], ["Sc", 0.7202, 0.6903, 0.5414], ["O", 0.2427, 0.4697, 0.8705], ["O", 0.1273, 0.6259, 0.9834], ["Sc", 0.3884, 0.3657, 0.9169], ["O", 0.5412, 0.5986, 0.7559], ["O", 0.6442, 0.7227, 0.6088], ["O", 0.5459, 0.2947, 0.7763], ["O", 0.7156, 0.5384, 0.9529], ["O", 0.625, 0.8052, 0.7896], ["Nb", 0.6154, 0.4278, 0.5378], ["Sc", 0.1155, 0.3775, 0.9082], ["Sc", 0.42, 0.4414, 0.7665], ["O", 0.4373, 0.968, 0.8533], ["Nb", 0.0137, 0.33, 0.6123], ["O", 0.9893, 0.5104, 0.9041], ["O", 0.2453, 0.4377, 0.9552], ["Sc", 0.1411, 0.5256, 0.7685], ["Sc", 0.2179, 0.7059, 0.5445], ["O", 0.277, 0.7406, 0.4865], ["O", 0.1202, 0.1395, 0.4458], ["Sc", 0.4551, 0.7552, 0.7348], ["O", 0.615, 0.1471, 0.4413], ["O", 0.6997, 0.5255, 0.8644], ["O", 0.9649, 0.9959, 0.4767], ["O", 0.3515, 0.1301, 0.7122], ["Nb", 0.9678, 0.898, 0.5795], ["Sc", 0.8422, 0.4168, 0.7702], ["O", 0.8752, 0.7514, 0.5716], ["O", 0.0986, 0.1596, 0.7398], ["O", 0.2464, 0.355, 0.7743], ["O", 0.3107, 0.5892, 0.7929], ["O", 0.9046, 0.0459, 0.5603], ["O", 0.866, 0.3829, 0.9817], ["O", 0.8962, 0.4583, 0.5977], ["O", 0.1191, 0.4697, 0.6223], ["O", 0.4763, 0.2642, 0.8689], ["Nb", 0.7126, 0.7061, 0.6637], ["O", 0.809, 0.2368, 0.4793], ["O", 0.4508, 0.536, 0.9032], ["O", 0.0651, 0.6158, 0.8218], ["O", 0.2574, 0.0955, 0.8038], ["Sc", 0.9412, 0.1472, 0.5101], ["O", 0.5122, 0.7102, 0.8514], ["O", 0.3618, 0.8843, 0.987], ["Nb", 0.8508, 0.1636, 0.854], ["O", 0.603, 0.8059, 0.6998], ["Sc", 0.9786, 0.0109, 0.7603], ["Sc", 0.8148, 0.4508, 0.9069], ["O", 0.0194, 0.2871, 0.553], ["O", 0.5433, 0.5893, 0.5435], ["O", 0.9863, 0.7703, 0.9437], ["Sc", 0.2489, 0.0155, 0.7439], ["O", 0.5597, 0.2655, 0.5383], ["O", 0.946, 0.0515, 0.8986], ["O", 0.3524, 0.6842, 0.6894], ["O", 0.1219, 0.8565, 0.5611], ["O", 0.2536, 0.7299, 0.8672], ["O", 0.7011, 0.8031, 0.8905], ["O", 0.0144, 0.3934, 0.7804], ["O", 0.781, 0.2896, 0.8119], ["O", 0.0923, 0.9149, 0.715], ["O", 0.8478, 0.0691, 0.7233], ["O", 0.974, 0.4399, 0.4681], ["O", 0.4102, 0.3515, 0.7123], ["Sc", 0.9958, 0.611, 0.6076], ["O", 0.79, 0.9477, 0.9638], ["Nb", 0.0033, 0.7855, 0.6895], ["O", 0.1974, 0.0009, 0.8768], ["O", 0.9763, 0.9022, 0.637], ["Nb", 0.3564, 0.5912, 0.8532], ["Nb", 0.1126, 0.1039, 0.9119], ["O", 0.8363, 0.3638, 0.7106], ["Sc", 0.472, 0.2178, 0.4867], ["O", 0.0227, 0.6824, 0.7418], ["Nb", 0.2605, 0.5732, 0.6567], ["Sc", 0.6171, 0.3426, 0.8406], ["Sc", 0.7157, 0.9256, 0.7376], ["Nb", 0.5194, 0.2035, 0.7245], ["O", 0.6522, 0.5522, 0.673], ["O", 0.6231, 0.6159, 0.4449], ["O", 0.0995, 0.8771, 0.7986], ["O", 0.7355, 0.0394, 0.8521], ["Sc", 0.8561, 0.8816, 0.9113], ["O", 0.069, 0.5925, 0.547], ["O", 0.9456, 0.7807, 0.8609], ["O", 0.3843, 0.4737, 0.6394], ["O", 0.4505, 0.0334, 0.4766], ["O", 0.6252, 0.1209, 0.9882], ["O", 0.5817, 0.0513, 0.7429], ["Sc", 0.2343, 0.2941, 0.7097], ["Nb", 0.6288, 0.6306, 0.8065], ["Sc", 0.6023, 0.6505, 0.9108], ["O", 0.5304, 0.7331, 0.9585], ["O", 0.0401, 0.2491, 0.9527], ["Sc", 0.6037, 0.8949, 0.8472], ["O", 0.1753, 0.0362, 0.9631], ["O", 0.6226, 0.2477, 0.6809], ["Sc", 0.1121, 0.241, 0.8005], ["O", 0.8303, 0.8251, 0.698], ["O", 0.7523, 0.7659, 0.4868], ["O", 0.1926, 0.4862, 0.7053], ["O", 0.1214, 0.6163, 0.4424], ["O", 0.3433, 0.8705, 0.7671], ["Nb", 0.9778, 0.758, 0.8006], ["O", 0.8682, 0.2558, 0.6372], ["Sc", 0.0698, 0.6676, 0.8861], ["O", 0.9605, 0.1219, 0.8089], ["O", 0.4793, 0.2986, 0.9623], ["O", 0.3072, 0.2766, 0.4706], ["Sc", 0.9558, 0.4605, 0.5276]]}, "structure_after_r2scan": {"lattice_angstrom": [[10.88, 0.0, 0.0], [0.0, 10.88, 0.0], [0.0, 0.0, 31.641]], "sites_fractional": [["Si", 0.0266, 0.0219, 0.4292], ["Si", 0.2322, 0.2312, 0.429], ["Si", 0.0244, 0.5133, 0.4244], ["Si", 0.2349, 0.716, 0.4348], ["Si", 0.5163, 0.0298, 0.4298], ["Si", 0.7492, 0.2236, 0.4302], ["Si", 0.5363, 0.5016, 0.4304], ["Si", 0.7254, 0.7274, 0.4348], ["Si", 0.1312, 0.3723, 0.3842], ["Si", 0.3736, 0.1246, 0.3847], ["Si", 0.1371, 0.8707, 0.3916], ["Si", 0.3798, 0.6127, 0.3917], ["Si", 0.644, 0.3705, 0.3862], ["Si", 0.8809, 0.1163, 0.3849], ["Si", 0.6245, 0.8745, 0.3919], ["Si", 0.8748, 0.6301, 0.3895], ["Si", 0.9994, 0.2503, 0.343], ["Si", 0.2497, 0.9965, 0.3438], ["Si", 0.0019, 0.7549, 0.346], ["Si", 0.2553, 0.5004, 0.3436], ["Si", 0.503, 0.2534, 0.344], ["Si", 0.7475, 0.9949, 0.3444], ["Si", 0.4982, 0.7485, 0.3469], ["Si", 0.7561, 0.5048, 0.3436], ["Si", 0.125, 0.125, 0.3009], ["Si", 0.375, 0.375, 0.3009], ["Si", 0.125, 0.625, 0.3009], ["Si", 0.375, 0.875, 0.3009], ["Si", 0.625, 0.125, 0.3009], ["Si", 0.875, 0.375, 0.3009], ["Si", 0.625, 0.625, 0.3009], ["Si", 0.875, 0.875, 0.3009], ["Si", 0.0, 0.0, 0.2579], ["Si", 0.25, 0.25, 0.2579], ["Si", 0.0, 0.5, 0.2579], ["Si", 0.25, 0.75, 0.2579], ["Si", 0.5, 0.0, 0.2579], ["Si", 0.75, 0.25, 0.2579], ["Si", 0.5, 0.5, 0.2579], ["Si", 0.75, 0.75, 0.2579], ["Si", 0.125, 0.375, 0.2149], ["Si", 0.375, 0.125, 0.2149], ["Si", 0.125, 0.875, 0.2149], ["Si", 0.375, 0.625, 0.2149], ["Si", 0.625, 0.375, 0.2149], ["Si", 0.875, 0.125, 0.2149], ["Si", 0.625, 0.875, 0.2149], ["Si", 0.875, 0.625, 0.2149], ["Si", 0.0, 0.25, 0.1719], ["Si", 0.25, 0.0, 0.1719], ["Si", 0.0, 0.75, 0.1719], ["Si", 0.25, 0.5, 0.1719], ["Si", 0.5, 0.25, 0.1719], ["Si", 0.75, 0.0, 0.1719], ["Si", 0.5, 0.75, 0.1719], ["Si", 0.75, 0.5, 0.1719], ["Si", 0.125, 0.125, 0.1289], ["Si", 0.375, 0.375, 0.1289], ["Si", 0.125, 0.625, 0.1289], ["Si", 0.375, 0.875, 0.1289], ["Si", 0.625, 0.125, 0.1289], ["Si", 0.875, 0.375, 0.1289], ["Si", 0.625, 0.625, 0.1289], ["Si", 0.875, 0.875, 0.1289], ["Si", 0.9985, 0.0006, 0.0842], ["Si", 0.2469, 0.2526, 0.0849], ["Si", 0.9953, 0.5058, 0.086], ["Si", 0.2479, 0.7465, 0.0849], ["Si", 0.4956, 0.0032, 0.0867], ["Si", 0.7543, 0.2487, 0.0867], ["Si", 0.4972, 0.5022, 0.0847], ["Si", 0.7475, 0.7527, 0.0845], ["Si", 0.1162, 0.3791, 0.0432], ["Si", 0.3725, 0.1277, 0.0419], ["Si", 0.1178, 0.8682, 0.0413], ["Si", 0.3703, 0.6227, 0.039], ["Si", 0.6276, 0.3735, 0.0453], ["Si", 0.8737, 0.1258, 0.0401], ["Si", 0.6161, 0.8772, 0.0435], ["Si", 0.8759, 0.6324, 0.0398], ["Si", 0.9755, 0.2776, 0.9984], ["Si", 0.2623, 0.9784, 0.0031], ["Si", 0.0196, 0.7292, 0.9919], ["Si", 0.2193, 0.5147, 0.9981], ["Si", 0.5286, 0.2286, 0.0029], ["Si", 0.724, 0.0166, 0.0013], ["Si", 0.4702, 0.7786, 0.9993], ["Si", 0.7646, 0.4846, 0.0028], ["Sc", 0.4935, 0.599, 0.6012], ["O", 0.7702, 0.5161, 0.523], ["Sc", 0.2924, 0.8814, 0.8307], ["O", 0.8001, 0.2576, 0.8995], ["O", 0.3165, 0.6599, 0.5912], ["O", 0.8652, 0.8783, 0.7772], ["Sc", 0.7106, 0.3812, 0.6522], ["Sc", 0.3578, 0.1345, 0.8564], ["O", 0.4908, 0.4979, 0.8176], ["O", 0.0485, 0.2417, 0.8675], ["O", 0.2562, 0.2252, 0.9044], ["O", 0.5284, 0.4202, 0.4752], ["O", 0.0863, 0.2675, 0.6581], ["O", 0.882, 0.6634, 0.6515], ["O", 0.1094, 0.7118, 0.6493], ["Sc", 0.9236, 0.2133, 0.6892], ["O", 0.7349, 0.547, 0.7877], ["O", 0.619, 0.4433, 0.5951], ["Sc", 0.7199, 0.6984, 0.5377], ["O", 0.2336, 0.4626, 0.8674], ["O", 0.1258, 0.6249, 0.9811], ["Sc", 0.3887, 0.3654, 0.9174], ["O", 0.504, 0.6196, 0.7476], ["O", 0.6423, 0.725, 0.6063], ["O", 0.5424, 0.3068, 0.7701], ["O", 0.7155, 0.5366, 0.9567], ["O", 0.6309, 0.8131, 0.7856], ["Nb", 0.6162, 0.4351, 0.5341], ["Sc", 0.1131, 0.3748, 0.9088], ["Sc", 0.4006, 0.4483, 0.7607], ["O", 0.4452, 0.9738, 0.8498], ["Nb", 0.0113, 0.3451, 0.6081], ["O", 0.9846, 0.506, 0.903], ["O", 0.2445, 0.4391, 0.9539], ["Sc", 0.1233, 0.5313, 0.7657], ["Sc", 0.2185, 0.7144, 0.5397], ["O", 0.2788, 0.7489, 0.4823], ["O", 0.1147, 0.1425, 0.446], ["Sc", 0.4432, 0.7847, 0.7251], ["O", 0.6163, 0.1492, 0.4399], ["O", 0.6867, 0.4897, 0.8743], ["O", 0.9616, 0.9961, 0.4746], ["O", 0.3421, 0.1321, 0.7113], ["Nb", 0.9691, 0.9119, 0.5773], ["Sc", 0.824, 0.3893, 0.7704], ["O", 0.874, 0.7664, 0.5679], ["O", 0.092, 0.167, 0.738], ["O", 0.2328, 0.362, 0.7696], ["O", 0.29, 0.5883, 0.7915], ["O", 0.9232, 0.0642, 0.5574], ["O", 0.8676, 0.3813, 0.9826], ["O", 0.9011, 0.4746, 0.5925], ["O", 0.1209, 0.4828, 0.6191], ["O", 0.4744, 0.2723, 0.8668], ["Nb", 0.7147, 0.7117, 0.6607], ["O", 0.8129, 0.2401, 0.4769], ["O", 0.4425, 0.5376, 0.8992], ["O", 0.0515, 0.6229, 0.8196], ["O", 0.2585, 0.1191, 0.803], ["Sc", 0.9553, 0.1562, 0.5037], ["O", 0.4962, 0.7168, 0.8439], ["O", 0.3657, 0.882, 0.9853], ["Nb", 0.8562, 0.1538, 0.8576], ["O", 0.6035, 0.8172, 0.6948], ["Sc", 0.9732, 0.025, 0.7572], ["Sc", 0.8152, 0.434, 0.9139], ["O", 0.0256, 0.3021, 0.5499], ["O", 0.5434, 0.5969, 0.539], ["O", 0.9797, 0.7665, 0.9427], ["Sc", 0.2428, 0.0245, 0.7473], ["O", 0.5644, 0.2728, 0.5363], ["O", 0.9599, 0.0405, 0.8983], ["O", 0.3384, 0.7139, 0.6824], ["O", 0.1222, 0.8594, 0.5617], ["O", 0.2434, 0.7259, 0.8669], ["O", 0.7004, 0.7824, 0.8874], ["O", 0.9993, 0.3968, 0.7799], ["O", 0.7677, 0.2742, 0.8173], ["O", 0.0887, 0.9255, 0.7131], ["O", 0.8407, 0.0738, 0.7199], ["O", 0.9764, 0.4381, 0.4652], ["O", 0.3973, 0.3523, 0.708], ["Sc", 0.9991, 0.6281, 0.6028], ["O", 0.7806, 0.9494, 0.9606], ["Nb", 0.0029, 0.796, 0.6872], ["O", 0.2108, 0.0017, 0.8753], ["O", 0.9721, 0.9157, 0.6352], ["Nb", 0.343, 0.5859, 0.8511], ["Nb", 0.1214, 0.0999, 0.912], ["O", 0.8237, 0.3536, 0.7089], ["Sc", 0.4722, 0.22, 0.4854], ["O", 0.0221, 0.6955, 0.7404], ["Nb", 0.2588, 0.5846, 0.6536], ["Sc", 0.6074, 0.3574, 0.8373], ["Sc", 0.714, 0.931, 0.735], ["Nb", 0.51, 0.2076, 0.7211], ["O", 0.661, 0.5584, 0.6738], ["O", 0.6238, 0.6179, 0.4427], ["O", 0.1139, 0.896, 0.7968], ["O", 0.7479, 0.0185, 0.8577], ["Sc", 0.8481, 0.8814, 0.9096], ["O", 0.0692, 0.6052, 0.5424], ["O", 0.9522, 0.7957, 0.8593], ["O", 0.3937, 0.4937, 0.6411], ["O", 0.4548, 0.0361, 0.4764], ["O", 0.6239, 0.1219, 0.9866], ["O", 0.5748, 0.0543, 0.7379], ["Sc", 0.2222, 0.2947, 0.7071], ["Nb", 0.596, 0.6412, 0.7964], ["Sc", 0.6044, 0.6347, 0.9118], ["O", 0.5285, 0.7273, 0.9566], ["O", 0.0415, 0.2447, 0.9526], ["Sc", 0.608, 0.8886, 0.8472], ["O", 0.1816, 0.0307, 0.9624], ["O", 0.6071, 0.2492, 0.6754], ["Sc", 0.1063, 0.2489, 0.8007], ["O", 0.8284, 0.8273, 0.6968], ["O", 0.7544, 0.7699, 0.4834], ["O", 0.1933, 0.4988, 0.7025], ["O", 0.1217, 0.6177, 0.4412], ["O", 0.3454, 0.8812, 0.7671], ["Nb", 0.9922, 0.7787, 0.8003], ["O", 0.8611, 0.2725, 0.6319], ["Sc", 0.0591, 0.6674, 0.8865], ["O", 0.9571, 0.1284, 0.8073], ["O", 0.4849, 0.3042, 0.9621], ["O", 0.3052, 0.277, 0.4706], ["Sc", 0.9579, 0.4709, 0.5238]]}, "definitions": "The barrier for holes is the channel's valence edge less the insulator's, and that for electrons is the insulator's conduction edge less the channel's. By our own rule, the glass's valence edge passes over one filled level for every 20 anions, which in oxides usually puts it 0.2 to 0.7 eV under the highest, and with nitrogen can put it further. Its conduction edge passes over up to as many empty levels that are spread over fewer than ten atoms.", "run_times": ["r²SCAN and HSE06 on the channel's crystal in our DFT code (8 atoms): 26 s on 16 vCPUs (Intel Xeon).", "melt, quench and vibrations of the glass with PET-MAD, 6 runs (101 atoms): 1,791 to 2,035 s each on 4 vCPUs (AMD EPYC).", "r²SCAN relaxation of the glass in our DFT code, 6 runs (101 atoms): 154 to 974 s each on 16 vCPUs (AMD EPYC, Intel Xeon).", "levels of the glass in our DFT code, once with HSE06 and twice with dielectric-dependent PBE0, 6 runs (101 atoms): 238 to 1,320 s each on 16 vCPUs (AMD EPYC, Intel Xeon).", "melt and quench of the insulator on the channel with PET-MAD, 10 runs (216 atoms): 394 to 1,164 s each on 16 vCPUs (AMD EPYC, Intel Xeon).", "r²SCAN relaxation of the stack in our DFT code, 10 runs (216 atoms): 135 to 239 s each on 16 vCPUs (AMD EPYC, Intel Xeon)."]}